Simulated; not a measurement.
{"formula": "FrLa3F10", "space_group": "Fm-3m", "property": "electric field gradients and quadrupole couplings", "method": {"name": "r²SCAN", "program": "dft", "known_error": "In our tests on 74 crystals, 83 quadrupole couplings of various elements lay typically 10% from the measured ones, and within 25% four times in five, though small ones can be far off."}, "notes": ["The gradients are for atoms at rest. Vzz is the tensor's principal value of largest size. A coupling is the size of eQVzz/h, for the isotope's tabulated quadrupole moment Q (Stone, IAEA, INDC(NDS)-0833, 2021). A site's number counts its element's sites in the structure's order.", "The values leave out spin–orbit coupling.", "The remaining notes are on the crystal's structure and ground state.", "Nearly all the compounds of Fr from which the hull is built are copies of like elements' compounds, so a missing competing phase is likelier than usual.", "The gap of a halide in r²SCAN is typically 25 to 35% too narrow, by our tests.", "With spin–orbit coupling a gap in r²SCAN is usually too narrow, so it needn't be nearer the real one than the gap without."], "structure": {"cell": {"a": 12.439}, "sites": [["Fr", "8c", 0.25, 0.25, 0.25], ["La", "24e", 0.2602, 0, 0], ["F", "32f", 0.3912, 0.3912, 0.3912], ["F", "48h", 0, 0.1648, 0.1648]], "relaxed_in": "r²SCAN", "starting_structure": "a guess, made by putting other elements into another crystal's structure, with its cell estimated from like compounds, by learned potentials and a fit to DFT's volumes"}, "values": {"sites": {"Fr": {"Vzz_1e21_V_per_m2": 0.0}, "La": {"Vzz_1e21_V_per_m2": 4.1, "asymmetry": 0.0, "Vzz_axis": "along ⟨100⟩", "isotope": "139La", "quadrupole_coupling_size_MHz": 20.4, "highest_NQR_line_MHz": 4.37}, "F1": {"Vzz_1e21_V_per_m2": -1.87, "asymmetry": 0.0}, "F2": {"Vzz_1e21_V_per_m2": 3.23, "asymmetry": 0.38}}}, "ground_state": {"method": "r²SCAN", "program": "dft", "energy_above_hull_meV_per_atom": 8, "magnetic_order": "none"}, "notes_on_the_results": {"notes": ["Among the atoms of La, Vzz lies along 3 different directions."]}, "run_times": {"this_property": ["r²SCAN single point with electric field gradients (28 atoms, 5×5×5 k-mesh): 32 s on 4 vCPUs (Intel Xeon)."]}}